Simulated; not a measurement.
{"formula": "Sc3Mn2Co7", "space_group": "R-3m", "property": "orbital make-up of the electronic states", "method": {"name": "r²SCAN, with Löwdin's projections of the states", "program": "our DFT code", "known_error": "In our tests on 61 crystals, our DFT code and VASP agreed within 0.05 eV on a centre and 1 point on a share nine times in ten, but another choice of orbitals often changes a share by 10 to 60% of itself, and typically moves a centre by 0.1 eV, or by 0.3 for an early metal's d and 0.7 for a metal's p."}, "notes": ["Our DFT code projects the states on free atoms' orbitals, made orthogonal by Löwdin's method, and our own script averages over energy, so counts and shares are approximate.", "A shell's centre is the mean energy of the middle 80% of its filled states, over all its element's atoms, and its marks are the means around their 10% and 90% points. Its count includes its share of the bonds, so a formally empty shell has one too.", "Energies are from the Fermi level, and states are counted down to −12 eV, or −17 for Sc 3d. A shell may have gaps between its marks, so its centre is a mean and needn't be a level. Weight in a distant band can pull a mark far out, and the centre too.", "Densities of states are of both spins, and are converged to about 5%, except beside narrow peaks and in dips. Those at the Fermi level are averaged over about 0.1 eV, so beside a steep edge they take in its tail.", "The rest of the states lies in shells that aren't named, such as most elements' outer s, or in no orbital, as between the atoms. Most metals' empty p shells aren't projected on, so their neighbours' counts and shares take in part of that weight.", "The d shell of Sc is wide enough to take in part of the neighbours' states, so its weight in the filled states and at the Fermi level can be too high.", "The remaining notes are on the crystal's structure and ground state.", "r²SCAN puts the magnetic metals Cr, Fe and Co too low in energy beside many of their compounds, so one that has been made can seem unstable, most of all where that element is among its competing phases.", "r²SCAN can give a metal moments that are too large, or that the real one lacks, and can choose the wrong order."], "values": {"filled_shells": {"Sc 3d": {"electrons_per_atom": 1.9, "centre_eV": -2.18, "lower_mark_eV": -4.4, "upper_mark_eV": -0.5}, "Mn 3d": {"electrons_per_atom": 5.8, "centre_eV": -2.36, "lower_mark_eV": -4.2, "upper_mark_eV": -0.9}, "Co 3d": {"electrons_per_atom": 7.8, "centre_eV": -2.54, "lower_mark_eV": -4.2, "upper_mark_eV": -1.0}}, "states_at_the_fermi_level_per_eV_per_atom": 0.78, "mean_states_per_eV_per_atom_in_ranges_from_the_fermi_level": {"−1.5 to 0 eV": 1.03, "−0.3 to 0 eV": 0.62, "0 to 0.3 eV": 0.73, "0 to 1.5 eV": 0.98}, "shares_at_the_fermi_level_percent": {"Co 3d": 63, "Sc 3d": 15, "Mn 3d": 8, "the rest": 14}, "states_at_the_fermi_level_per_eV_per_atom_of_its_element": {"Sc 3d": 0.47, "Mn 3d": 0.37, "Co 3d": 0.84}}, "structure": {"cell": {"a": 4.946, "c": 23.476}, "sites": [["Sc", "3a", 0, 0, 0], ["Sc", "6c", 0, 0, 0.1415], ["Mn", "6c", 0, 0, 0.3339], ["Co", "3b", 0, 0, 0.5], ["Co", "18h", 0.1646, 0.8354, 0.2472]], "relaxed_in": "r²SCAN", "starting_structure": "a calculated one from the Alexandria database"}, "ground_state": {"method": "r²SCAN", "program": "our DFT code", "energy_above_hull_meV_per_atom": 47, "magnetic_order": "ferromagnetic"}, "notes_on_the_results": {"notes": ["Within 1.5 eV of the Fermi level the density of states, per eV and atom and averaged over about 0.1 eV, is highest (1.80) at the lower end of that range. Within 1.5 eV of the Fermi level it is lowest (0.50) at −0.30 eV."]}, "run_times": {"this_property": ["Our DFT code, r²SCAN single point with density of states (12 atoms, 9×9×9 k-mesh, 16×16×16 k-mesh for the density of states, spin-polarised): 2.7 min on 16 vCPUs (Intel Xeon)."]}}